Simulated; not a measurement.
{"formula": "Ba2AgCuS2F2", "space_group": "P-4m2", "property": "infrared spectrum", "method": {"name": "r²SCAN, from the harmonic vibrations at Γ and the Born charges", "program": "dft", "known_error": "In our tests of r²SCAN on 200 measured infrared and Raman lines of 41 crystals, half of the frequencies were within 1.6% and nine in ten within 7%, soft ones worst, but no intensity was compared with a measurement."}, "notes": ["By symmetry, the optical modes are 2A1, seen in Raman spectra alone; and 5B2 + 7E, seen in both Raman and infrared spectra.", "Only a few kinds of bond are examined in naming a mode's motion, so it may also stretch others.", "The lines are at their harmonic, transverse frequencies, and a negative one is imaginary. Stability away from Γ wasn't calculated. Intensities are areas, averaged over directions and for a mole of the formula as it's written. A relative one has the largest as 100, and is null where symmetry forbids the line. Brackets give the direction of the field that is absorbed. Only the main shares of the kinetic energy are given.", "The remaining notes are on the crystal's structure and ground state.", "r²SCAN puts Cu's and Ag's filled d levels too high, so such a compound's gap is typically 0.6 to 1.1 eV too narrow, and can close."], "caution": "Some of these results are doubtful; see the notes after them.", "values": {"infrared_active_lines": 12, "strongest_line_cm-1": null, "as_calculated_for_the_unstable_structure": {"strongest_line_cm-1": 207, "its_intensity_km_per_mol": 555, "total_intensity_km_per_mol": 2273, "highest_polar_longitudinal_frequency_cm-1": 361, "lines": [{"frequency_cm-1": -60, "symmetry": "E (⊥ c)", "relative_intensity": 51, "raman_active": true, "kinetic_energy": "Cu 39%, S 34%", "motion": "stretches Cu–S"}, {"frequency_cm-1": 47, "symmetry": "B2 (∥ c)", "relative_intensity": 6, "raman_active": true, "kinetic_energy": "Cu 74%, Ag 21%", "motion": "stretches Cu–S"}, {"frequency_cm-1": 55, "symmetry": "E (⊥ c)", "relative_intensity": 0, "raman_active": true, "kinetic_energy": "Cu 44%, Ag 44%"}, {"frequency_cm-1": 81, "symmetry": "E (⊥ c)", "relative_intensity": 10, "raman_active": true, "kinetic_energy": "Ba 78%"}, {"frequency_cm-1": 94, "symmetry": "B2 (∥ c)", "relative_intensity": 7, "raman_active": true, "kinetic_energy": "Ba 40%, Ag 37%"}, {"frequency_cm-1": 101, "symmetry": "E (⊥ c)", "relative_intensity": 67, "raman_active": true, "kinetic_energy": "S 48%, Ba 44%"}, {"frequency_cm-1": 141, "symmetry": "A1", "relative_intensity": null, "raman_active": true, "kinetic_energy": "Ba 96%"}, {"frequency_cm-1": 153, "symmetry": "B2 (∥ c)", "relative_intensity": 68, "raman_active": true, "kinetic_energy": "S 65%, Ag 22%", "motion": "stretches Ag–S"}, {"frequency_cm-1": 207, "symmetry": "E (⊥ c)", "relative_intensity": 100, "raman_active": true, "kinetic_energy": "F 88%"}, {"frequency_cm-1": 212, "symmetry": "B2 (∥ c)", "relative_intensity": 0, "raman_active": true, "kinetic_energy": "F 100%"}, {"frequency_cm-1": 233, "symmetry": "E (⊥ c)", "relative_intensity": 30, "raman_active": true, "kinetic_energy": "S 89%", "motion": "stretches Ag–S"}, {"frequency_cm-1": 249, "symmetry": "A1", "relative_intensity": null, "raman_active": true, "kinetic_energy": "S 96%"}, {"frequency_cm-1": 269, "symmetry": "E (⊥ c)", "relative_intensity": 0, "raman_active": true, "kinetic_energy": "F 98%"}, {"frequency_cm-1": 294, "symmetry": "B2 (∥ c)", "relative_intensity": 69, "raman_active": true, "kinetic_energy": "F 81%"}]}}, "structure": {"cell": {"a": 4.184, "c": 9.2}, "sites": [["Ag", "1a", 0, 0, 0], ["Ba", "2g", 0, 0.5, 0.3279], ["Cu", "1b", 0.5, 0.5, 0], ["S", "2g", 0, 0.5, 0.8383], ["F", "1c", 0.5, 0.5, 0.5], ["F", "1d", 0, 0, 0.5]], "relaxed_in": "r²SCAN", "starting_structure": "a calculated one from the Open Quantum Materials Database"}, "ground_state": {"method": "r²SCAN", "program": "dft", "energy_above_hull_meV_per_atom": 32, "magnetic_order": "none"}, "notes_on_the_results": {"notes": ["No line or strength counts as a value, since the structure is unstable.", "The Born charges, as means over directions and each element's atoms, are 0.84 for Ag, 2.95 for Ba, 0.97 for Cu, −2.17 for S and −1.68 for F. A line's dipole needn't follow from the mean Born charges, since their principal values run from 0.35 to 1.09 for Ag, from 0.43 to 1.24 for Cu, from −2.60 to −1.49 for S and from −2.28 to −1.39 for F.", "An imaginary frequency means that in r²SCAN the crystal would distort along that vibration. Moving the atoms along the vibration at 60i cm⁻¹ would lower the space group to Pm or C2, or further, depending on how its components are combined."]}, "run_times": {"this_property": ["r²SCAN DFPT Γ-point phonons, permittivity and Born charges with their ground state (8 atoms, 100 k-points, further k-points of its own for the field's response): 29 s on 16 vCPUs (AMD EPYC)."]}}